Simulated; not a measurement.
{"formula": "Mg3Al2Si3O12", "space_group": "Ia-3d", "property": "relaxed structure and ground state", "method": {"name": "r²SCAN", "program": "VASP 6.6.1", "in_general": "The crystal is relaxed with density functional theory in VASP, a plane-wave PAW code, using r²SCAN, a meta-GGA functional, with spin. DFT starts from a learned potential's guess (PET-MAD or PET-OMat) where that lies near the starting structure, and from the starting structure too where the guess goes far. A few collinear magnetic orders are tried wherever a moment survives, and the relaxation keeps the starting symmetry unless such an order lowers it. All this is at 0 K, for perfectly ordered crystals, without zero-point energy, spin–orbit coupling, a Hubbard U or long-range dispersion forces. VASP gives the energies, forces and stresses, and our own optimiser moves the atoms and the cell, with the stress corrected for the finite cutoff."}, "values": {"volume_Å3_per_atom": 9.35, "density_g_per_cm3": 3.58, "formation_energy_eV_per_atom": -3.119, "cohesive_energy_eV_per_atom": 6.12, "band_gap_eV": 6.06, "least_direct_gap_eV": 6.11, "magnetic_order": "none"}, "structure": {"cell": {"a": 11.438}, "sites": [["Mg", "24c", 0.125, 0, 0.25], ["Al", "16a", 0, 0, 0], ["Si", "24d", 0.375, 0, 0.25], ["O", "96h", 0.0328, 0.5508, 0.3467]], "relaxed_in": "r²SCAN", "starting_structure": "a measured one from the Crystallography Open Database", "before_relaxation": {"space_group": "Ia-3d", "cell": {"a": 11.454}, "sites": [["Mg", "24c", 0.125, 0, 0.25], ["Al", "16a", 0, 0, 0], ["Si", "24d", 0.375, 0, 0.25], ["O", "96h", 0.0329, 0.5503, 0.3467]]}}, "measured": ["Measured at 300 K: a = 11.454 Å (Pavese et al., American Mineralogist 80, 457, 1995; COD 9001685). The relaxed volume is 0.4% smaller. In the measured cell, the relaxed fractional coordinates put every atom within 0.01 Å of its measured place."], "notes_on_the_results": {"notes": ["Relaxed Mg₃Al₂Si₃O₁₂: space group Ia-3d, 80 atoms in the primitive cell, 9.35 Å³ per atom, 3.58 g/cm³", "Neighbours: Mg has 8 O (4 at 2.20 and 4 at 2.33 Å). Al has 6 O at 1.88 Å [AlO₆ octahedron]. Si has 4 O at 1.63 Å [SiO₄ tetrahedron, angles 100 to 115°]. O has 1 Si at 1.63 Å, 1 Al at 1.88 Å (Si–O–Al 130°) and 2 Mg at 2.20 and 2.33 Å. The shortest Mg–Si distance is 2.86 Å, Mg–Al 3.20 Å, Al–Si 3.20 Å, Mg–Mg 3.50 Å and Si–Si 3.50 Å.", "Formation energy: −3.119 eV per atom, from hcp Mg (space group P6_3/mmc), fcc Al (space group Fm-3m), Si (space group Fd-3m) and O₂ molecules.", "Magnetism: no moments survive from a start with parallel spins.", "Band gap (r²SCAN): 6.06 eV, indirect, from H to Γ. The least direct gap is 6.11 eV, at Γ."]}, "run_times": {"this_calculation": ["The learned potential PET-MAD, first guess at the structure, which DFT may not use (80 atoms): 13 s on 4 vCPUs (Intel Xeon).", "VASP, r²SCAN single point (80 atoms, 2×2×2 k-mesh, spin-polarised, light settings): 32 min on 4 vCPUs (AMD EPYC).", "VASP, r²SCAN single point (80 atoms, 3×3×3 k-mesh): 7.4 min on 16 vCPUs (AMD EPYC).", "The learned potential PET-OMat, finite-difference Hessian to precondition DFT's relaxation (80 atoms): 14 s on 4 vCPUs (AMD EPYC).", "VASP, r²SCAN relaxation (80 atoms, 2×2×2 k-mesh, 2 steps): 14 min on 16 vCPUs (AMD EPYC).", "VASP, r²SCAN single point with band energies (80 atoms, 3×3×3 k-mesh, bands at 34 k-points): 34 min on 16 vCPUs (AMD EPYC).", "Together these used 17 vCPU-hours."]}}